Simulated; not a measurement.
{"material": "amorphous Si₅₃Mg₃₃Al₁₄ oxide", "family": "silicate, aluminate and oxynitride glasses", "design": {"Al": 14, "Mg": 33, "Sr": 0, "La": 0, "Y": 0, "Sc": 0, "Ta": 0, "Ti": 0, "nitrogen": 0}, "nominal_atomic_percent": {"Si": 20.39, "Mg": 12.69, "Al": 5.38, "O": 61.54}, "method": "A learned potential (a NEP fitted to r²SCAN) cooled 16 melts of about 401 atoms from 3862 K at 7 K/ps in LAMMPS. Anions were kept from pairing in the melts, and any percentage of N in the name is of the anions. The densities and neighbours are the potential's, at 300 K, over the 16 that stayed amorphous. The mean coordination counts the anions around a cation, which lie within 2.4 Å of Al, 2.7 Å of Mg and 2.1 Å of Si. The neighbours are counted in the same way. The rest are means over small cells, which the potential quenched faster. r²SCAN in the DFT code relaxed the atoms without spin, in a cell whose volume the potential had set, and HSE06 was run on the result. A gap lies between a cell's highest filled and lowest empty levels at Γ, so tail and defect states count. The formation energy is from the elements' crystals and O₂ and N₂ molecules, with no correction. The quench is many orders of magnitude faster than any real melt's, and the glass has no hydrogen or pores, so a deposited film may be denser or lighter. This composition may crystallise or unmix when it is really melted.", "check_against_measurements": {"summary": "This method's density was compared with 56 measurements on bulk silicate, aluminate and oxynitride glasses, of which 23 were new after the potential's last refit. It was 4% low on average and 11% low at worst, in the only glass with Ta, and a change between two glasses was off by 3.7% (root mean square). Only one glass had Ti, and every one with nitrogen also had Mg, Sr, Sc, Y or La. The number density is the same quantity over the known mean mass, so it has the same errors. No deposited film was compared, and nor was any gap, formation energy or coordination number.", "properties": {"density": {"bar": "met", "least_change_taken_as_resolved": "8%"}, "number density": {"bar": "met", "least_change_taken_as_resolved": "8%"}}}, "density_g_per_cm3": {"mean": 2.533, "standard_error": 0.01}, "atoms_per_nm3": {"mean": 75.869, "standard_error": 0.302}, "mean_coordination": {"mean": 4.267, "standard_error": 0.007}, "formation_energy_ev_per_atom": {"mean": -2.933, "standard_error": 0.006}, "r2scan_gap_ev": {"mean": 4.242, "standard_error": 0.103}, "hse06_gap_ev": {"mean": 5.342, "standard_error": 0.107}, "each_glass_density_g_per_cm3": [2.555, 2.515, 2.491, 2.517, 2.495, 2.61, 2.553, 2.534, 2.556, 2.494, 2.549, 2.558, 2.465, 2.526, 2.507, 2.608], "neighbours": {"Al": {"O": {"number": 4.159, "distance_angstrom": 1.786}}, "Mg": {"O": {"number": 4.739, "distance_angstrom": 2.092}}, "Si": {"O": {"number": 4.002, "distance_angstrom": 1.631}}}, "small_cells": {"asked": 6, "relaxed": 6, "with_hse06": 6, "whose_relaxation_ended_early": 0, "with_crystalline_order": 0}, "run_times": ["a learned potential's quench at 7 K/ps in LAMMPS, 4 melts to a run, 4 runs (398 to 403 atoms): 2,911 to 3,661 s each on 4 vCPUs (Intel Xeon).", "a learned potential's quench of 6 small cells in LAMMPS (78 atoms): 218 s on 4 vCPUs (AMD EPYC).", "r²SCAN relaxation, 6 runs (78 atoms): 12 to 69 s each on 16 vCPUs (AMD EPYC, Intel Xeon).", "r²SCAN single point, 6 runs (78 atoms): 5 to 8 s each on 16 vCPUs (AMD EPYC).", "HSE06 single point, 6 runs (78 atoms): 12 to 34 s each on 16 vCPUs (AMD EPYC, Intel Xeon)."]}